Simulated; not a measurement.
{"film": "amorphous In–Ga–Zn oxide (In:Ga:Zn = 2:3:1)", "defect": "one added H", "method": "Plane-wave PAW DFT in VASP 6.6.1, with the potentials In_d, Ga_d_GW, Zn, O and H, at 450 eV, in a periodic amorphous cell of about 72 metal atoms, made self-consistent at the one k-point (¼, ¼, ¼). Each run begins with a rough one in PBEsol, which in a charged cell gives a BRMIX warning, as it starts from neutral atoms. Every run is a single point at a structure that r²SCAN relaxed in our DFT code, in a cell that a learned potential had quenched. A defect's structure is a minimum from a search about one site. It needn't be the lowest there, nor its charge the stable one. The cell has one defect for about 100 O, and a uniform background cancels any charge. Its O are matched to the perfect film's by the least movement, which also names any vacant site, and a distance from the defect is from the nearest of that site and its H. r²SCAN and LAK are meta-GGAs, and HSE06 is a screened hybrid. A shift is a core electron's binding energy, as XPS sees it, less its element's mean in the perfect cell. An initial-state shift has no hole, and is that of the depth of r²SCAN's 1s level, for the metals too. A shift with the hole comes from the cost in total energy of taking an electron from one atom's O 1s, In 3d, Ga 2p or Zn 2p shell and out of the cell, while the valence electrons relax, without spin, and the atoms and the other core electrons are held. That cost less the 1s level's depth is set against its mean over eight O, or two atoms of that metal, drawn at random from the perfect cell, and the difference is added to the initial-state shift. A defect's cell is aligned with the perfect one on the levels of the half of the atoms that lie furthest from the defect. The atoms described are any hydroxyl's O, the nearest metal to any H on metal and, where electrons are trapped, the nearby metal or pair of metals whose spheres gain most s electrons in r²SCAN. Beside an H, those must also match the metals that hold the electrons in our DFT code. If that leaves no O or no metal, the most changed one is added, which is that within 4 Å whose 1s level the defect moves most, up or down. In, Ga and Zn count as bonded to O within 2.65, 2.35 and 2.5 Å, and to H within 2.45, 2.2 and 2.25, and H to O within 1.3.", "film's_making": "The film is modelled by 8 cubic, periodic and stoichiometric cells of 174 atoms, with no surface and no hydrogen of their own. A learned potential cooled each from a melt, at 10 K/ps from 1,900 to 700 K, at no pressure. r²SCAN relaxed the cells to zero pressure, though a cube keeps a shear stress of about 1 GPa, and aged them: it put a vacancy (neutral, and +2) or a proton at each O, or a hydride beside each metal atom, relaxed, undid that and relaxed again, and kept any form that was over 0.04 eV lower with no O–O or metal–metal bond. A wider search can still find lower ones. A sputtered or ALD film isn't made so, and its structure may differ.", "known_errors": "An initial-state shift can have the wrong sign beside a defect: in our first 450 or so defects, r²SCAN's hole added 0.4 to 1.0 eV at a hydroxyl, and took 0.3 to 1.0 eV from a metal with trapped electrons, 0.2 ± 0.1 from a hydride's metal and 0.1 ± 0.2 from an O beside a vacancy. Beside a charged defect that was alone, with no free carriers, the shifts would be roughly 0.2 eV higher for each positive charge and lower for each negative one, which can be 100% of them, and that isn't added. The few drawn atoms leave the zero of the shifts with a hole unsure by about 0.04 eV, or 8% of a shift of 0.5 eV. In five defects' cells, a cutoff of 600 eV or four k-points moved r²SCAN's shifts by at most 0.01 eV, or 2% of their mean size. Between gases, such shifts were within about 5% of those of PySCF with all electrons, though each metal had only two or three gases. No larger cell was tried, and no second code has repeated a film.", "lab_check": "Against hydroxyls' measured O 1s shifts in eight crystalline hydroxides and oxyhydroxides, r²SCAN's were 14% (0.16 eV) off on average, mostly too small, which passes our bar of 25%. LAK's and HSE06's were 12% off. In amorphous InGaZnO₄, ZnGa₂O₄ and ZnAl₂O₄, seven separations of O 1s from a metal's line, less the same in that metal's own oxide, were 92% (0.23 eV) off in r²SCAN, which misses that bar, though the sources themselves scatter by 0.1 to 0.3 eV. The shifts of metal–metal bonds in GaSe and InSe had the right sign and were 33% too small, but are too few for a test. No shift at a vacancy or a hydride was checked.", "series": "XPS shifts: added H atoms in amorphous In–Ga–Zn oxide (In:Ga:Zn = 2:3:1)", "cell": {"name": "cell 7, site 93", "atoms_with_no_defect": "In24 Ga36 Zn12 O102", "side_Å": 12.98, "film's_density_g/cm³": 5.81}, "charge": "+1", "hydrogen_is": "a hydroxyl", "atoms_within_4_Å_of_the_defect_or_described_below,_by_their_numbers_in_this_cell,_xyz_in_Å": "H 174: 0.00 0.00 0.00; O 93: 0.03 0.40 -0.89; O 167: 0.17 -1.29 1.38; Zn 69: 1.13 0.34 2.16; Ga 58: -1.18 -2.22 0.46; O 147: -2.37 -0.96 -0.11; In 0: 0.76 -1.17 -2.24; In 3: -2.10 0.35 -1.66; In 10: 1.72 1.87 -1.03; O 166: 2.18 1.45 0.88; O 151: -0.42 -2.76 -1.13; O 170: -1.74 2.07 1.85; O 103: 2.47 -1.91 -1.24; O 108: 2.60 -1.15 1.93; O 129: -1.03 -0.67 -3.22; O 143: 2.33 0.55 -2.50; O 119: -2.32 2.33 -1.07; Ga 38: 1.23 -2.61 2.30; O 142: 0.50 3.44 -1.61; Ga 29: -2.01 0.87 3.21; O 120: -0.82 -0.41 3.80", "about_this_form": ["A wider search in r²SCAN has since found a lower form at this site and charge."], "atoms": [{"line": "O 1s of atom 93", "is": "a hydroxyl's O", "neighbours_(and_how_many_O_each_metal_has)": "In at 2.20 Å (6 O), In at 2.24 Å (5 O), In at 2.26 Å (5 O); H at 0.980 Å", "from_the_defect_Å": 0.98, "in_the_perfect_film": "In at 2.05 Å (4 O), In at 2.08 Å (5 O), In at 2.11 Å (5 O)", "moved_from_there_Å": 0.17, "initial-state_shift_in_r²SCAN_eV": 0.83, "of_which_the_change_from_the_perfect_film_eV": 1.55, "shift_with_the_hole_eV": {"r²SCAN": 1.4, "LAK": 1.51, "HSE06": 1.42}}, {"line": "In 3d of atom 10", "is": "the most changed metal within 4 Å", "neighbours": "O at 2.01, 2.07, 2.07, 2.24 and 2.44 Å; nearest metal Ga at 3.05 Å", "from_the_defect_Å": 2.74, "in_the_perfect_film": "O at 2.02, 2.05, 2.07 and 2.08 Å; nearest metal Ga at 3.19 Å", "moved_from_there_Å": 0.26, "initial-state_shift_in_r²SCAN_eV": 0.18, "of_which_the_change_from_the_perfect_film_eV": 0.45, "shift_with_the_hole_eV": {"r²SCAN": 0.19, "LAK": 0.16, "HSE06": 0.22}}], "other_atoms_within_4_Å": {"columns": "the atom (and its neighbours), its distance from the defect in Å, its initial-state shift in r²SCAN, and the change in that from the perfect film, in eV", "rows": ["O 167 (Ga2Zn) 1.90 -0.42 0.10", "Zn 69 (4 O) 2.46 0.35 0.14", "Ga 58 (4 O) 2.56 -0.52 0.15", "O 147 (InGaZn) 2.56 -0.46 0.20", "In 0 (6 O, was 5 O) 2.64 -0.01 0.28", "In 3 (5 O) 2.70 0.02 0.38", "O 166 (In2Zn) 2.76 -0.36 0.06", "O 151 (InGa2) 3.02 -0.11 0.03", "O 170 (InGa2) 3.28 0.27 0.02", "O 103 (In3Zn) 3.36 0.16 0.10", "O 108 (InGa2Zn) 3.43 0.13 0.12", "O 129 (In2Ga) 3.45 0.06 0.41", "O 143 (In2Ga, was InGaZn) 3.46 -0.04 0.09", "O 119 (In2Ga) 3.46 0.11 0.10", "Ga 38 (5 O) 3.69 0.24 0.07", "O 142 (InGa2, was In2Ga2) 3.83 0.54 -0.05", "Ga 29 (4 O) 3.89 0.30 0.04", "O 120 (Ga2Zn) 3.91 -0.14 0.15"]}, "initial-state_shifts_in_r²SCAN_of_the_cell's_101_O_other_than_a_hydroxyl's": {"mean_change_from_the_perfect_film_of_the_12_within_4_Å_eV": 0.11, "greatest_eV": {"here": 0.85, "at_the_same_sites_in_the_perfect_film": 0.7}, "number_over_+0.8_eV": {"here": 1, "at_the_same_sites_in_the_perfect_film": 0}}, "rough_addition_to_the_shifts_beside_the_defect_if_it_were_alone,_with_no_background_or_free_carriers,_as_a_point_charge_in_the_film's_calculated_static_permittivity_eV": 0.2, "mean_seconds_for_one_hole_on_16_vCPUs,_with_the_last_two_starting_from_r²SCAN's_orbitals": {"the start in PBEsol": 278, "r²SCAN": 384, "LAK": 466, "HSE06": 2938}, "run_times": ["r²SCAN ground state, with core levels and field gradients, in VASP, 2 runs (174 to 175 atoms): 510 to 748 s each on 16 vCPUs (AMD EPYC, Intel Xeon).", "single points with a core hole in r²SCAN, then LAK, then HSE06, in VASP, 2 runs (175 atoms): 3,686 to 4,448 s each on 16 vCPUs (Intel Xeon).", "LAK ground state, with core levels and field gradients, in VASP (175 atoms): 637 s on 16 vCPUs (Intel Xeon).", "HSE06 ground state, with core levels and field gradients, in VASP (175 atoms): 3,248 s on 16 vCPUs (Intel Xeon)."]}